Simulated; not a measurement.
{"formula": "TaO2I", "space_group": "Cmcm", "property": "spin–orbit splittings at the band edges", "method": {"name": "r²SCAN with spin–orbit coupling", "program": "dft", "known_error": "In our tests on 11 semiconductors with no atom heavier than tellurium, r²SCAN's split-off energies were typically 5% under the measured ones (in Carrier and Wei, arXiv:cond-mat/0403409), while its gaps are usually too narrow, and its spin splittings have had only one test against measurement (Sakano et al., arXiv:1205.3005)."}, "notes": ["The bands, and so the gap, were made self-consistent with spin–orbit coupling, with no atom moved.", "The crystal has an inversion, which with time reversal keeps every level twofold, so no band's spins are split.", "Coordinates of k are in the reciprocal axes of the conventional cell."], "caution": "The crystal's structure or ground state is in some doubt; see the notes after the results.", "structure": {"cell": {"a": 3.841, "b": 20.999, "c": 3.777}, "sites": [["Ta", "4c", 0, 0.0662, 0.25], ["O", "4c", 0, 0.5731, 0.25], ["O", "4c", 0, 0.9685, 0.25], ["I", "4c", 0, 0.8257, 0.25]], "relaxed_in": "r²SCAN+rVV10", "starting_structure": "a calculated one from the Alexandria database"}, "values": {"r²SCAN_gap_without_the_coupling_eV": 0.96, "r²SCAN_gap_with_the_coupling_eV": 0.96, "valence_top_at": "near k = (0, 1, 0.39)", "conduction_bottom_at": "near k = (0, 0.99, 0)", "valence_spin_splitting_meV": 0, "valence_spin_splitting_coefficient_α_eV_Å": 0, "conduction_spin_splitting_meV": 0, "conduction_spin_splitting_coefficient_α_eV_Å": 0}, "ground_state": {"method": "r²SCAN+rVV10", "program": "dft", "energy_above_hull_meV_per_atom": 0, "magnetic_order": "none"}, "notes_on_the_results": {"notes": ["Without the coupling, neither edge is a threefold level that lies clear of the other bands, so no split-off energy is given.", "The remaining notes are on the crystal's structure and ground state.", "At its size, the gap in r²SCAN+rVV10 is typically 20 to 40% too narrow, by our tests, and can be under half the real one."]}, "run_times": {"this_property": ["r²SCAN single point, 2 runs (8 atoms): 8 s (60 k-points) and 13 s (240 k-points) on 4 vCPUs (Intel Xeon).", "r²SCAN single point with band energies, 3 runs (8 atoms, 128 k-points): from 12 s (bands at 23 k-points) to 27 s (bands at 167 k-points) on 4 vCPUs (Intel Xeon), summing to 51 s.", "r²SCAN+SOC single point with band energies (8 atoms, 96 k-points, with a search for the band edges over many further k-points): 15 s on 16 vCPUs (AMD EPYC).", "Together these used 8.8 vCPU-minutes."]}}